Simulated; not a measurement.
{"formula": "Sc3PTe2", "space_group": "C2/m", "property": "Bader charges", "method": {"name": "r²SCAN, with Bader's analysis of the density", "program": "our DFT code", "known_error": "In our tests on over 100 crystals, our DFT code's and VASP's mean charges of an element differed by 0.01 e in the median, and by about 0.3 e at most, in perchlorates, where our DFT code's match a calculation with all the electrons."}, "notes": ["Sites are numbered by element in the order of the structure's list, and are given only where an element's atoms differ by 0.05 e or more.", "A Bader charge is not an oxidation state: in a salt it's usually smaller, and in an alloy it also counts how the atoms share the space.", "Our own script averages the atoms' charges, and gives any maximum of the density on a bond between two like atoms of a non-metal or metalloid to those atoms.", "Electrons between the atoms, as in an electride, count as an atom's unless the density has a maximum there.", "The values leave out spin–orbit coupling."], "structure": {"cell": {"a": 6.939, "b": 11.994, "c": 7.068, "beta": 109.16}, "sites": [["Sc", "4i", 0.2934, 0, 0.79], ["Sc", "8j", 0.2457, 0.3184, 0.7852], ["P", "4g", 0, 0.3322, 0], ["Te", "2a", 0, 0, 0], ["Te", "2d", 0, 0.5, 0.5], ["Te", "4h", 0, 0.1588, 0.5]], "relaxed_in": "r²SCAN", "starting_structure": "a calculated one from the Alexandria database"}, "values": {"mean_charges_e": {"Sc": 1.59, "P": -2.07, "Te": -1.35}, "charges_of_unlike_sites_e": {"Te1": -1.4, "Te2": -1.33, "Te3": -1.33}, "mean_basin_volumes_Å3": {"Sc": 11.9, "P": 29.6, "Te": 36.8}}, "ground_state": {"method": "r²SCAN", "program": "our DFT code", "energy_above_hull_meV_per_atom": 36, "magnetic_order": "none"}, "run_times": {"this_property": ["Our DFT code, r²SCAN single point with Bader charges (12 atoms, 7×7×7 k-mesh): 20 s on 16 vCPUs (AMD EPYC)."]}}